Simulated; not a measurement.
{"material": "amorphous Al₉₀Nb₁₀ oxide", "family": "optical oxide films and glasses", "design": {"base": "Al", "second": "Nb", "second_percent": 10, "third": null, "third_percent": 0, "fourth": null, "fourth_percent": 0}, "nominal_atomic_percent": {"Al": 34.62, "Nb": 3.85, "O": 61.54}, "method": "One cell of this glass, which learned potentials quenched from the melt and DFT then relaxed. One cell's values scatter about the glass's. Springs kept the hot anions from pairing. So fast a quench leaves more disorder than a real glass has, and the composition may really crystallise or unmix. VASP then calculated the cells in r²SCAN+rVV10 at one k-point, without spin. A cell counts as relaxed if no force is over 0.15 eV/Å. A learned potential proposes how the ions follow a strain or a field, and directions in which it slides are pinned. That can leave one cell's modulus a fifth too high. The moduli are Voigt's averages, an upper bound. Neighbours are counted within 1.32 times the cation's usual distance to its three nearest anions, and their means are over the cations. The mean bond length averages each kind of bond's median. The formation energy is from the elements' crystals and molecules, whose runs had their own cutoff and k-meshes, with no correction. The electrons' responses are plain r²SCAN's. The spectrum is of independent electrons on a finer mesh, with the empty bands raised by HSE06's shift. Tauc's line is fitted where α is 30,000 to 200,000 per cm, and no gap is given where it ends well below the cells' lowest transitions. The index is at 633 nm, from ε∞ in a finite field, with that spectrum's dispersion.", "check_against_measurements": {"summary": "Against measurements on dense films and bulk glasses of oxides and oxynitrides, this method's mean error, and its root-mean-square error in a change, were: density 1% low and 5% (45 cases); Young's modulus 18% low and 21% (29 cases); index 1% high and 3% (34 cases); dielectric constant κ 3% low and 37% (76 cases); Tauc gap 13% low and 23% (31 cases, and 1 with no value). Over amorphous materials of all sorts, they were 1% high and 2% for 50 bond lengths, and 1% high and 13% for 53 coordination numbers. No formation energy or thermal conductivity was compared.", "properties": {"density": {"bar": "met", "least_change_taken_as_resolved": "12%"}, "Young's modulus": {"bar": "missed, with an error in a change of 21% (23% among films), against a bar of 11% and 64% for predicting no change", "least_change_taken_as_resolved": "26%"}, "refractive index": {"bar": "missed, with an error in a change of 4.1% among films, against a bar of 3.5% and 19% for predicting no change", "least_change_taken_as_resolved": "7%"}, "dielectric constant κ": {"bar": "missed, with an error in a change of 37% (45% among films), against a bar of 15% and 90% for predicting no change", "least_change_taken_as_resolved": "57%"}, "Tauc gap": {"bar": "missed, with an error in a change of 23%, against a bar of 9% and 39% for predicting no change", "least_change_taken_as_resolved": "26%"}, "mean bond length": {"bar": "missed, with an error in a change of 2.7% among films, against a bar of 2% and 22% for predicting no change", "least_change_taken_as_resolved": "4%"}, "mean coordination number": {"bar": "missed, with an error in a change of 13% (15% among films), against a bar of 10% and 69% for predicting no change", "least_change_taken_as_resolved": "17%"}}}, "atoms_in_the_cell": {"Al": 34, "Nb": 4, "O": 61}, "density_g_per_cm3": 3.47, "youngs_modulus_gpa": 148.053, "mean_coordination": 4.763, "mean_bond_length_angstrom": 1.83, "formation_energy_ev_per_atom": -3.166, "static_dielectric_constant": 9.917, "refractive_index": 1.762, "tauc_gap_ev": 4.537, "bulk_modulus_gpa": 130.534, "shear_modulus_gpa": 56.467, "electronic_dielectric_constant": 3.035, "hse06_gap_between_levels_at_gamma_ev": 4.652, "failures": [], "structure_from_the_learned_potential": {"cubic_cell_side_angstrom": 10.272, "positions_angstrom": {"Al": [[5.721, 5.986, 7.644], [8.277, 7.287, 3.761], [3.651, 0.127, 7.817], [5.345, 2.985, 4.226], [8.861, 0.117, 2.526], [3.504, 8.209, 2.593], [0.659, 6.291, 5.464], [10.223, 2.41, 0.785], [0.553, 7.903, 2.79], [7.244, 8.995, 0.36], [2.596, 1.712, 5.454], [5.535, 3.424, 1.437], [8.057, 4.266, 5.111], [9.218, 4.977, 8.038], [5.582, 2.774, 9.034], [2.165, 9.691, 0.662], [3.609, 3.387, 7.226], [0.737, 3.791, 3.917], [1.356, 4.449, 9.302], [4.024, 0.988, 2.541], [7.44, 2.119, 6.602], [7.691, 1.283, 9.854], [8.24, 4.413, 2.325], [1.189, 0.614, 3.452], [6.307, 9.398, 7.647], [1.676, 5.656, 1.755], [3.994, 4.999, 9.711], [5.996, 6.449, 1.827], [0.261, 2.574, 6.93], [2.255, 8.947, 5.48], [2.949, 1.955, 9.906], [4.557, 7.997, 9.877], [0.305, 0.093, 8.857], [8.038, 6.829, 6.56]], "Nb": [[9.267, 10.018, 5.774], [10.071, 7.635, 9.808], [5.458, 9.595, 4.488], [3.639, 6.127, 4.644]], "O": [[7.717, 0.175, 1.231], [1.971, 7.309, 5.932], [4.102, 2.645, 5.644], [6.854, 8.502, 4.074], [10.144, 8.701, 8.205], [5.923, 7.929, 0.755], [5.801, 1.078, 4.131], [5.185, 4.194, 8.007], [0.018, 3.651, 8.293], [1.681, 4.929, 4.961], [10.191, 0.828, 7.175], [4.505, 2.619, 2.608], [4.65, 6.214, 6.178], [4.183, 3.242, 10.26], [0.043, 1.162, 2.158], [1.448, 2.837, 10.184], [8.746, 0.61, 4.24], [6.421, 2.34, 0.301], [0.063, 5.829, 9.216], [0.507, 9.351, 0.197], [5.109, 9.898, 6.398], [2.265, 6.84, 2.998], [9.688, 5.942, 6.634], [2.439, 5.411, 0.237], [7.621, 5.999, 5.037], [4.742, 6.891, 2.988], [0.958, 2.153, 4.616], [0.465, 6.917, 1.288], [6.655, 3.232, 5.468], [0.758, 9.638, 4.753], [9.234, 4.125, 3.809], [6.7, 3.703, 2.822], [1.995, 2.584, 6.898], [8.942, 3.107, 6.264], [9.002, 3.623, 0.988], [4.67, 9.628, 2.59], [1.753, 9.3, 2.467], [1.221, 4.098, 2.313], [7.546, 5.463, 7.781], [2.606, 0.094, 6.418], [4.131, 1.799, 8.338], [6.665, 7.688, 7.335], [7.563, 0.307, 6.576], [9.182, 8.674, 2.723], [8.797, 8.262, 5.739], [4.384, 4.616, 4.131], [4.659, 6.516, 8.989], [7.102, 2.215, 8.29], [8.334, 7.697, 10.179], [7.686, 6.196, 2.369], [2.892, 0.884, 3.882], [3.092, 0.887, 1.048], [9.497, 1.29, 9.763], [3.236, 8.278, 0.708], [4.673, 9.28, 8.714], [5.394, 5.13, 0.834], [3.67, 8.481, 4.516], [10.069, 6.816, 4.014], [7.118, 9.952, 9.155], [2.792, 4.533, 8.301], [2.169, 0.31, 9.097]]}}, "structure_relaxed_by_dft": {"cubic_cell_side_angstrom": 10.272, "positions_angstrom": {"Al": [[5.72, 5.981, 7.646], [8.28, 7.297, 3.775], [3.67, 0.123, 7.796], [5.344, 2.99, 4.225], [8.849, 0.121, 2.527], [3.499, 8.217, 2.596], [0.659, 6.296, 5.477], [10.215, 2.4, 0.774], [0.55, 7.912, 2.799], [7.243, 8.992, 0.363], [2.592, 1.717, 5.449], [5.541, 3.424, 1.434], [8.054, 4.261, 5.101], [9.215, 4.98, 8.054], [5.581, 2.768, 9.032], [2.165, 9.685, 0.654], [3.608, 3.385, 7.225], [0.74, 3.793, 3.92], [1.352, 4.443, 9.308], [4.019, 0.989, 2.535], [7.429, 2.112, 6.587], [7.686, 1.273, 9.844], [8.253, 4.428, 2.319], [1.188, 0.616, 3.445], [6.309, 9.395, 7.644], [1.684, 5.667, 1.759], [3.995, 4.992, 9.712], [5.998, 6.451, 1.833], [0.256, 2.568, 6.928], [2.251, 8.951, 5.482], [2.948, 1.948, 9.901], [4.558, 7.992, 9.879], [0.306, 0.087, 8.851], [8.042, 6.828, 6.566]], "Nb": [[9.264, 10.017, 5.764], [10.075, 7.626, 9.807], [5.454, 9.596, 4.494], [3.647, 6.12, 4.637]], "O": [[7.709, 0.178, 1.229], [1.962, 7.323, 5.951], [4.097, 2.656, 5.638], [6.859, 8.505, 4.079], [10.131, 8.699, 8.205], [5.92, 7.925, 0.757], [5.797, 1.083, 4.157], [5.184, 4.194, 8.016], [0.016, 3.648, 8.286], [1.673, 4.929, 4.973], [10.188, 0.822, 7.173], [4.524, 2.61, 2.607], [4.652, 6.199, 6.175], [4.186, 3.232, 10.265], [0.043, 1.155, 2.147], [1.445, 2.83, 10.188], [8.747, 0.63, 4.234], [6.434, 2.346, 0.297], [0.069, 5.82, 9.227], [0.507, 9.347, 0.19], [5.093, 9.912, 6.419], [2.269, 6.846, 3.008], [9.689, 5.946, 6.652], [2.442, 5.411, 0.239], [7.632, 5.998, 5.041], [4.744, 6.902, 2.992], [0.958, 2.15, 4.609], [0.472, 6.929, 1.296], [6.65, 3.238, 5.462], [0.756, 9.636, 4.74], [9.239, 4.13, 3.805], [6.712, 3.715, 2.818], [1.989, 2.588, 6.892], [8.938, 3.087, 6.247], [9.025, 3.641, 0.987], [4.675, 9.633, 2.598], [1.756, 9.299, 2.463], [1.245, 4.108, 2.326], [7.542, 5.461, 7.792], [2.601, 0.103, 6.412], [4.128, 1.796, 8.335], [6.657, 7.683, 7.323], [7.552, 0.296, 6.555], [9.18, 8.682, 2.731], [8.8, 8.256, 5.743], [4.384, 4.61, 4.107], [4.656, 6.512, 8.99], [7.086, 2.186, 8.277], [8.337, 7.697, 10.192], [7.688, 6.203, 2.376], [2.893, 0.889, 3.878], [3.09, 0.88, 1.043], [9.493, 1.286, 9.755], [3.237, 8.271, 0.709], [4.677, 9.283, 8.727], [5.383, 5.132, 0.845], [3.666, 8.499, 4.516], [10.075, 6.829, 4.025], [7.131, 9.937, 9.148], [2.79, 4.522, 8.306], [2.17, 0.304, 9.091]]}}, "run_times": ["melt and quench on the learned potential PET-MAD-S 1.6 (with VASP's single points, to correct its pressure), 6 runs (98 to 99 atoms): 4,561 to 5,351 s each on 4 vCPUs (AMD EPYC).", "r²SCAN+rVV10 relaxation in VASP, 6 runs (98 to 99 atoms): 218 to 415 s each on 16 vCPUs (AMD EPYC, Intel Xeon).", "r²SCAN response to a field in VASP, 4 runs (98 to 99 atoms): 583 to 1,264 s each on 16 vCPUs (AMD EPYC, Intel Xeon).", "r²SCAN+rVV10 force constants in VASP, 4 runs (98 to 99 atoms): 360 to 548 s each on 16 vCPUs (AMD EPYC, Intel Xeon).", "r²SCAN+rVV10 elastic constants in VASP, 6 runs (98 to 99 atoms): 562 to 898 s each on 16 vCPUs (AMD EPYC, Intel Xeon).", "HSE06 levels in VASP, 4 runs (98 to 99 atoms): 127 to 207 s each on 16 vCPUs (AMD EPYC, Intel Xeon).", "r²SCAN optical spectrum in VASP, 4 runs (98 to 99 atoms): 271 to 669 s each on 16 vCPUs (AMD EPYC, Intel Xeon)."]}